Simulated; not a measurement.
{"formula": "K4TcO5", "space_group": "I4", "property": "band gap", "method": {"name": "HSE06, without phonons or spin–orbit coupling", "program": "dft", "known_error": "In our one test on a magnet of a 4d or 5d metal HSE06's gap was about 2 eV wider than the measured one, and in 44 magnetic insulators of 3d metals it missed by 0.7 eV on average."}, "notes": ["The least direct gap is taken within one spin.", "HSE06's band edges were sought on its k-mesh, at points where the ground state's bands lie at or near their edges, and where its own levels pointed to a narrower gap. So a place that symmetry doesn't fix is usually taken from those bands, and is only rough.", "An atomic sphere holds only a third to three quarters of a 4d or 5d ion's spin.", "Coordinates of k are in the reciprocal axes of the conventional cell.", "The remaining notes are on the crystal's structure and ground state.", "r²SCAN can choose the wrong magnetic order, or give one to a crystal that really has none."], "values": {"band_gap_eV": 2.29, "gap_type": "indirect", "valence_top_at": "Γ", "conduction_bottom_at": "near k = (0.5, 0.5, 0.23)", "least_direct_gap_eV": 2.33, "least_direct_gap_at": "near k = (0.5, 0.5, 0.25)", "sizes_of_the_largest_moments_within_atomic_spheres_μB": {"Tc": 0.47}}, "structure": {"cell": {"a": 7.933, "c": 5.564}, "sites": [["K", "8c", 0.0975, 0.301, 0], ["Tc", "2a", 0, 0, 0.4458], ["O", "2a", 0, 0, 0.1309], ["O", "8c", 0.0729, 0.2193, 0.5327]], "relaxed_in": "r²SCAN", "starting_structure": "a calculated one from the Alexandria database"}, "ground_state": {"method": "r²SCAN", "program": "dft", "energy_above_hull_meV_per_atom": 0, "band_gap_eV": 0.85, "magnetic_order": "ferromagnetic"}, "notes_on_the_results": {"notes": ["Both edges belong to the majority spin."]}, "run_times": {"this_property": ["HSE06 single point with band energies (10 atoms, 45 k-points, bands at 9 k-points, spin-polarised): 20 s on 16 vCPUs (Intel Xeon)."]}}